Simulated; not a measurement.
{"formula": "Cs3Mn3V4O16", "space_group": "P-1", "property": "band gap", "method": {"name": "HSE06, without phonons or spin–orbit coupling", "program": "dft", "known_error": "In our tests on 44 magnetic insulators of 3d metals, HSE06 missed the measured gap, mostly an edge of absorption, by 0.7 eV on average, and was usually too wide."}, "notes": ["Coordinates of k are in the reciprocal axes of the conventional cell.", "The remaining notes are on the crystal's structure and ground state.", "r²SCAN+U can choose the wrong magnetic order, or give one to a crystal that really has none."], "caution": "The crystal's structure or ground state is in some doubt; see the notes after the results.", "values": {"band_gap_eV": 2.45, "gap_type": "direct", "valence_top_at": "zone-boundary point k = (0.5, 0, −0.5)", "conduction_bottom_at": "zone-boundary point k = (0.5, 0, −0.5)", "least_direct_gap_eV": 2.45, "sizes_of_the_largest_moments_within_atomic_spheres_μB": {"Mn": 3.35}}, "structure": {"cell": {"a": 5.208, "b": 7.494, "c": 11.545, "alpha": 77.85, "beta": 89.85, "gamma": 82.47}, "sites": [["Cs", "1a", 0, 0, 0], ["Cs", "2i", 0.1223, 0.261, 0.4829], ["Mn", "1e", 0.5, 0.5, 0], ["Mn", "2i", 0.0095, 0.4399, 0.1314], ["V", "2i", 0.4708, 0.8669, 0.7676], ["V", "2i", 0.4747, 0.328, 0.7631], ["O", "2i", 0.1714, 0.4536, 0.746], ["O", "2i", 0.1958, 0.3876, 0.9922], ["O", "2i", 0.2132, 0.2359, 0.2332], ["O", "2i", 0.3041, 0.7292, 0.8705], ["O", "2i", 0.3408, 0.6049, 0.1304], ["O", "2i", 0.3453, 0.8942, 0.6347], ["O", "2i", 0.3839, 0.6389, 0.3634], ["O", "2i", 0.4533, 0.0858, 0.8115]], "relaxed_in": "r²SCAN+U (U = 1.7 eV on Mn and 1 eV on V)", "starting_structure": "a measured one from the Crystallography Open Database"}, "ground_state": {"method": "r²SCAN+U", "program": "dft", "energy_above_hull_meV_per_atom": 0, "band_gap_eV": 1.06, "magnetic_order": "ferromagnetic", "kind_of_order_is_decided_in_this_method": false}, "notes_on_the_results": {"notes": ["Both edges belong to the majority spin.", "The conduction bands are as low at the zone-boundary point k = (0.5, 0, 0), to within 0.01 eV.", "The remaining notes are on the crystal's structure and ground state.", "The magnetic order is undecided, since the lowest states are too close to rank with confidence."]}, "run_times": {"this_property": ["HSE06 single point with band energies (26 atoms, 24 k-points, bands at 4 k-points, spin-polarised): 49 s on 32 vCPUs (AMD EPYC)."]}}